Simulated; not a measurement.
{"material": "amorphous Nb₇₈La₈Ta₈Si₆ oxide", "family": "optical oxide films and glasses", "design": {"base": "Nb", "second": "La", "second_percent": 8, "third": "Si", "third_percent": 6, "fourth": "Ta", "fourth_percent": 8}, "nominal_atomic_percent": {"La": 2.36, "Nb": 23.01, "O": 70.5, "Si": 1.77, "Ta": 2.36}, "method": "One cell of this glass, which learned potentials quenched from the melt and DFT then relaxed. One cell's values scatter about the glass's. Springs kept the hot anions from pairing. So fast a quench leaves more disorder than a real glass has, and the composition may really crystallise or unmix. VASP then calculated the cells in r²SCAN+rVV10 at one k-point, without spin. A learned potential proposes how the ions follow a strain or a field, and directions in which it slides are pinned. That can leave one cell's modulus a fifth too high. The moduli are Voigt's averages, an upper bound. Neighbours are counted within 1.32 times the cation's usual distance to its three nearest anions, and their means are over the cations. The mean bond length averages each kind of bond's median. The formation energy is from the elements' crystals and molecules, with no correction. The electrons' responses are plain r²SCAN's. The spectrum is of independent electrons on a finer mesh, with the empty bands raised by HSE06's shift. Tauc's line is fitted where α is 30,000 to 200,000 per cm, and no gap is given where it ends well below the cells' lowest transitions. The index is at 633 nm, from ε∞ in a finite field, with that spectrum's dispersion.", "check_against_measurements": {"summary": "Against measurements on dense films and bulk glasses of oxides and oxynitrides, this method's mean error, and its root-mean-square error in a change, were: density 1% low and 5% (45 cases); Young's modulus 18% low and 21% (29 cases); index 1% high and 3% (34 cases); dielectric constant κ 3% low and 37% (76 cases); Tauc gap 13% low and 23% (31 cases, and 1 with no value). Over amorphous materials of all sorts, they were 1% high and 2% for 50 bond lengths, and 1% high and 13% for 53 coordination numbers. No formation energy or thermal conductivity was compared.", "properties": {"density": {"bar": "met", "least_change_taken_as_resolved": "12%"}, "Young's modulus": {"bar": "missed, with an error in a change of 21% (23% among films), against a bar of 11% and 64% for predicting no change", "least_change_taken_as_resolved": "26%"}, "refractive index": {"bar": "missed, with an error in a change of 4.1% among films, against a bar of 3.5% and 19% for predicting no change", "least_change_taken_as_resolved": "7%"}, "dielectric constant κ": {"bar": "missed, with an error in a change of 37% (45% among films), against a bar of 15% and 90% for predicting no change", "least_change_taken_as_resolved": "57%"}, "Tauc gap": {"bar": "missed, with an error in a change of 23%, against a bar of 9% and 39% for predicting no change", "least_change_taken_as_resolved": "26%"}, "mean bond length": {"bar": "missed, with an error in a change of 2.7% among films, against a bar of 2% and 22% for predicting no change", "least_change_taken_as_resolved": "4%"}, "mean coordination number": {"bar": "missed, with an error in a change of 13% (15% among films), against a bar of 10% and 69% for predicting no change", "least_change_taken_as_resolved": "17%"}}}, "atoms_in_the_cell": {"La": 3, "Nb": 23, "O": 71, "Si": 2, "Ta": 2}, "density_g_per_cm3": 4.706, "youngs_modulus_gpa": 70.828, "mean_coordination": 5.733, "mean_bond_length_angstrom": 2.025, "formation_energy_ev_per_atom": -2.969, "static_dielectric_constant": 20.396, "refractive_index": 2.127, "tauc_gap_ev": 4.218, "bulk_modulus_gpa": 58.57, "shear_modulus_gpa": 27.274, "electronic_dielectric_constant": 4.308, "hse06_gap_between_levels_at_gamma_ev": 4.12, "failures": [], "structure_from_the_learned_potential": {"cubic_cell_side_angstrom": 11.376, "positions_angstrom": {"La": [[6.427, 8.98, 10.695], [1.616, 10.805, 1.584], [10.268, 6.718, 2.125]], "Nb": [[2.617, 7.941, 11.037], [6.767, 10.083, 7.138], [0.712, 7.304, 7.423], [10.888, 2.964, 1.74], [10.275, 8.823, 10.33], [11.095, 5.333, 10.303], [7.129, 5.423, 3.599], [3.47, 2.445, 6.502], [9.1, 1.704, 7.179], [5.096, 0.813, 9.572], [10.638, 1.101, 9.898], [2.02, 8.274, 4.162], [6.28, 11.317, 1.776], [9.108, 7.894, 5.373], [7.902, 1.774, 3.808], [9.324, 10.103, 2.195], [7.863, 5.921, 0.041], [1.535, 4.831, 4.328], [2.326, 2.71, 9.973], [4.501, 7.704, 2.274], [7.59, 3.571, 9.227], [2.961, 2.777, 1.858], [0.641, 4.125, 7.348]], "O": [[4.615, 3.699, 6.386], [5.533, 11.314, 0.043], [7.204, 3.634, 3.897], [1.84, 8.07, 6.007], [10.725, 11.201, 2.261], [3.873, 3.898, 9.823], [1.787, 3.422, 5.784], [2.143, 5.653, 7.694], [1.867, 3.412, 0.273], [3.785, 6.457, 0.821], [8.018, 9.35, 5.863], [4.51, 6.724, 7.288], [2.659, 6.175, 3.926], [0.494, 7.486, 3.456], [1.736, 10.019, 3.709], [9.868, 6.826, 10.779], [10.703, 8.077, 6.182], [0.494, 5.543, 5.86], [6.11, 6.585, 10.829], [9.025, 2.205, 9.284], [10.324, 10.806, 10.523], [8.752, 6.357, 4.068], [0.397, 3.694, 9.434], [10.347, 2.06, 0.205], [10.718, 4.649, 0.679], [4.285, 1.321, 7.932], [9.09, 1.562, 5.288], [5.193, 10.978, 3.345], [10.234, 8.869, 0.988], [3.728, 6.396, 9.815], [6.528, 8.292, 7.819], [2.722, 8.486, 1.634], [5.598, 8.99, 1.627], [8.884, 4.739, 10.008], [5.4, 10.52, 5.964], [1.154, 9.097, 11.018], [11.072, 5.781, 8.248], [9.445, 2.534, 2.795], [5.864, 10.577, 8.861], [3.516, 1.336, 10.516], [6.682, 1.678, 2.066], [8.018, 11.291, 3.245], [3.97, 9.006, 10.57], [3.773, 1.071, 5.172], [2.273, 7.925, 8.553], [8.62, 9.005, 9.686], [7.833, 10.431, 0.936], [6.541, 4.272, 10.878], [10.572, 0.77, 7.986], [4.022, 8.315, 3.942], [11.16, 8.373, 8.712], [2.85, 3.537, 3.531], [10.539, 3.196, 6.945], [1.026, 1.974, 2.176], [4.375, 3.866, 1.106], [6.386, 1.322, 4.906], [0.211, 4.539, 3.045], [9.356, 8.782, 3.547], [6.397, 2.061, 9.651], [1.156, 6.319, 10.744], [8.296, 6.81, 6.66], [3.463, 1.058, 1.882], [1.093, 1.138, 10.111], [6.317, 5.933, 5.268], [8.124, 5.155, 1.736], [5.738, 6.216, 2.624], [2.096, 2.804, 8.013], [7.947, 7.561, 0.813], [6.684, 5.156, 8.343], [7.776, 3.084, 7.371], [7.904, 0.188, 7.417]], "Si": [[5.138, 0.292, 4.797], [3.275, 6.641, 8.29]], "Ta": [[4.726, 5.088, 11.049], [6.408, 6.464, 7.092]]}}, "structure_relaxed_by_dft": {"cubic_cell_side_angstrom": 11.317, "positions_angstrom": {"La": [[6.389, 8.939, 10.647], [1.536, 10.749, 1.52], [10.221, 6.68, 2.146]], "Nb": [[2.605, 7.883, 10.965], [6.723, 10.019, 7.17], [0.711, 7.306, 7.377], [10.814, 2.943, 1.726], [10.239, 8.789, 10.303], [11.029, 5.272, 10.225], [7.117, 5.382, 3.597], [3.374, 2.471, 6.446], [9.079, 1.677, 7.1], [4.979, 0.824, 9.601], [10.655, 1.11, 9.806], [2.032, 8.192, 4.131], [6.195, 11.202, 1.818], [9.076, 7.871, 5.374], [7.826, 1.734, 3.789], [9.255, 10.055, 2.205], [7.871, 5.885, 0.055], [1.529, 5.029, 4.19], [2.348, 2.726, 9.845], [4.426, 7.598, 2.329], [7.572, 3.51, 9.169], [2.971, 2.707, 1.743], [0.599, 4.17, 7.237]], "O": [[4.644, 3.606, 6.407], [5.463, 11.235, 0.071], [7.183, 3.593, 3.922], [1.885, 8.032, 5.967], [10.586, 11.235, 2.193], [3.893, 3.918, 9.665], [1.838, 3.609, 5.655], [2.141, 5.64, 7.679], [1.856, 3.466, 0.176], [3.794, 6.417, 0.79], [7.882, 9.245, 5.802], [4.511, 6.731, 7.202], [2.912, 6.193, 3.749], [0.617, 6.957, 3.624], [1.382, 9.803, 3.613], [9.797, 6.797, 10.724], [10.677, 8.154, 6.163], [0.475, 5.626, 5.834], [6.144, 6.553, 10.745], [8.974, 2.139, 9.231], [10.353, 10.775, 10.502], [8.727, 6.332, 4.071], [0.349, 3.647, 9.345], [10.339, 2.113, 0.122], [10.659, 4.65, 0.686], [4.003, 1.368, 8.07], [9.06, 1.468, 5.227], [5.166, 10.859, 3.411], [10.227, 8.827, 1.025], [3.766, 6.417, 9.742], [6.552, 8.231, 7.903], [2.631, 8.359, 1.66], [5.49, 8.895, 1.638], [8.88, 4.697, 9.929], [5.327, 10.443, 6.026], [1.12, 9.032, 10.955], [10.986, 5.78, 8.196], [9.344, 2.447, 2.722], [5.765, 10.555, 8.832], [3.536, 1.496, 10.725], [6.594, 1.637, 2.097], [7.915, 11.16, 3.26], [3.908, 9.02, 10.544], [3.715, 1.039, 5.202], [2.285, 7.93, 8.487], [8.591, 9.058, 9.665], [7.749, 10.331, 0.946], [6.575, 4.23, 10.839], [10.581, 0.78, 7.895], [3.967, 8.433, 3.946], [11.094, 8.34, 8.678], [2.73, 3.626, 3.31], [10.462, 3.196, 6.819], [1.037, 1.928, 2.023], [4.401, 3.82, 1.029], [6.34, 1.298, 4.944], [0.158, 4.406, 3.051], [9.426, 8.734, 3.561], [6.32, 2.03, 9.55], [1.157, 6.284, 10.62], [8.316, 6.756, 6.686], [3.445, 0.983, 2.014], [1.19, 1.109, 9.982], [6.328, 5.935, 5.251], [8.141, 5.105, 1.755], [5.738, 6.172, 2.613], [1.982, 2.842, 7.883], [7.93, 7.514, 0.876], [6.624, 5.104, 8.334], [7.758, 3.068, 7.301], [7.896, 0.144, 7.398]], "Si": [[5.096, 0.263, 4.849], [3.285, 6.641, 8.22]], "Ta": [[4.747, 5.059, 10.947], [6.419, 6.434, 7.091]]}}, "run_times": ["melt and quench on the learned potential PET-MAD-S 1.6 (with VASP's single points, to correct its pressure), 6 runs (99 to 102 atoms): 3,973 to 7,757 s each on 4 vCPUs (AMD EPYC, Intel Xeon).", "r²SCAN+rVV10 relaxation in VASP, 6 runs (99 to 102 atoms): 760 to 2,046 s each on 16 vCPUs (AMD EPYC, Intel Xeon).", "r²SCAN response to a field in VASP, 4 runs (99 to 102 atoms): 2,176 to 4,340 s each on 16 vCPUs (AMD EPYC, Intel Xeon).", "r²SCAN response to a field in VASP (again, by damped steps, as the Born charges had missed their sum rule), 4 runs (99 to 102 atoms): 5,852 to 8,224 s each on 16 vCPUs (AMD EPYC).", "r²SCAN+rVV10 force constants in VASP, 4 runs (99 to 102 atoms): 646 to 1,356 s each on 16 vCPUs (AMD EPYC, Intel Xeon).", "r²SCAN+rVV10 elastic constants in VASP, 6 runs (99 to 102 atoms): 994 to 2,352 s each on 16 vCPUs (AMD EPYC, Intel Xeon).", "HSE06 levels in VASP, 4 runs (99 to 102 atoms): 285 to 461 s each on 16 vCPUs (AMD EPYC, Intel Xeon).", "r²SCAN optical spectrum in VASP, 4 runs (99 to 102 atoms): 852 to 1,741 s each on 16 vCPUs (AMD EPYC, Intel Xeon)."]}